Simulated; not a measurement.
{"formula": "Mg2Ni9P3", "space_group": "C2/c", "property": "plasma frequency and Fermi velocity", "method": {"name": "r²SCAN", "program": "The DFT code and BoltzTraP2 26.3.1", "known_error": "In our tests on 28 metals, its plasma frequencies missed the measured ones by 13% in the median and were mostly too high, most of all in the magnets Fe and FeSn, at 1.7 and 2.6 times the measured."}, "notes": ["BoltzTraP2 interpolated the bands from 3885 irreducible k-points. The sums over the Fermi surface are at 300 K, without spin–orbit coupling. The plasma frequency is Drude's, unscreened. All electrons are taken to have one mean free path λ, which isn't calculated. Correlations that make electrons heavier are left out."], "values": {"plasma_frequency_eV": 2.36, "rms_fermi_velocity_1e5_m_per_s": 2.09, "resistivity_times_mean_free_path_1e-16_ohm_m2": 20.3, "lowest_plasma_frequency_eV": 1.89, "highest_plasma_frequency_eV": 2.73, "resistivity_times_mean_free_path_along_best_axis_1e-16_ohm_m2": 16.2, "resistivity_times_mean_free_path_along_worst_axis_1e-16_ohm_m2": 30.8}, "structure": {"cell": {"a": 11.833, "b": 6.649, "c": 9.028, "beta": 115.9}, "sites": [["Mg", "8f", 0.1743, 0.0817, 0.247], ["Ni", "4e", 0, 0.3466, 0.25], ["Ni", "8f", 0.0561, 0.0676, 0.9176], ["Ni", "8f", 0.0982, 0.4083, 0.0417], ["Ni", "8f", 0.1044, 0.3204, 0.7494], ["Ni", "8f", 0.2287, 0.4129, 0.4321], ["P", "4c", 0.25, 0.25, 0], ["P", "8f", 0.0896, 0.2438, 0.5078]], "relaxed_in": "r²SCAN", "starting_structure": "a calculated one from the Alexandria database"}, "ground_state": {"method": "r²SCAN", "program": "dft", "energy_above_hull_meV_per_atom": 31, "magnetic_order": "none"}, "notes_on_the_results": {"notes": ["The plasma frequency is 2.73 eV along a, 2.39 along b and 1.89 normal to the ab plane, with a root mean square of 2.36. On their own k-mesh, these sums have 0.56 states per eV and atom at the Fermi level.", "The resistivity times λ is 16.2 × 10⁻¹⁶ Ω m² along a, 18.7 along b and 30.8 normal to the ab plane, with a harmonic mean of 20.3."]}, "run_times": {"this_property": ["r²SCAN single point with band energies, 20 runs (28 atoms, 144 k-points): from 15 s (bands at 69 k-points) to 3.9 min (bands at 454 k-points) on 16 vCPUs, summing to 38 min.", "BoltzTraP2, band interpolation and Boltzmann transport, 4 runs (28 atoms, 11 bands): from 4 s (69 irreducible k-points) to 12 s (1,363 irreducible k-points) on 4 vCPUs (AMD EPYC), summing to 27 s.", "BoltzTraP2, band interpolation and Boltzmann transport (28 atoms, 11 bands, 3,885 irreducible k-points): 40 s on 32 vCPUs (Intel Xeon).", "Together these used 11 vCPU-hours."]}}